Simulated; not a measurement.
{"formula": "Na6HfF12", "space_group": "P-1", "property": "electric field gradients and quadrupole couplings", "method": {"name": "r²SCAN", "program": "dft", "known_error": "In our tests on 74 crystals, none a known magnet or with a U, 83 quadrupole couplings lay typically 10% from the measured ones, but small ones can be far off, and in four salts with nearly degenerate d orbitals Fe's Mössbauer splittings were mostly 1.6 to 3 times too large."}, "notes": ["The gradients are for atoms at rest. Vzz is the tensor's principal value of largest size. A coupling is the size of eQVzz/h, for the isotope's tabulated quadrupole moment Q (Stone, IAEA, INDC(NDS)-0833, 2021). A site's number counts its element's sites in the structure's order.", "Spin–orbit coupling is left out, which can move the gradients at and beside Hf. In our tests it moved some heavy elements' by next to nothing, and Bi's in Bi₂Se₃ by over half.", "The gradients are those of the magnetic state, whose order, uneven filling of the orbitals or slight distortion can give a site a gradient or an asymmetry that the structure's symmetry forbids. Where it makes a site's atoms differ, the largest is given. An NQR line leaves out the hyperfine field of that order, which would split it.", "The remaining notes are on the crystal's structure and ground state.", "Where the moments lie on non-metals, the gap in r²SCAN can be far narrower than a hybrid functional's.", "r²SCAN can choose the wrong magnetic order, or give one to a crystal that really has none."], "caution": "Some of these results are doubtful; see the notes after them.", "values": {"sites": {"Na1": {"Vzz_1e21_V_per_m2": 1.23, "asymmetry": 0.93, "Vzz_axis": "at 86° to its shortest bond (to F)", "isotope": "23Na", "quadrupole_coupling_size_MHz": 3.1, "highest_NQR_line_MHz": 1.76}, "Na2": {"Vzz_1e21_V_per_m2": 0.61, "asymmetry": 0.42, "Vzz_axis": "at 76° to its shortest bond (to F)", "isotope": "23Na", "quadrupole_coupling_size_MHz": 1.52, "highest_NQR_line_MHz": 0.784}, "Na3": {"Vzz_1e21_V_per_m2": -1.41, "asymmetry": 0.24, "Vzz_axis": "towards a neighbouring F", "isotope": "23Na", "quadrupole_coupling_size_MHz": 3.54, "highest_NQR_line_MHz": 1.79}, "Hf": {"Vzz_1e21_V_per_m2": 17.6, "asymmetry": 0.57, "isotope": "177Hf", "quadrupole_coupling_size_MHz": 1434, "highest_NQR_line_MHz": 297}, "F1": {"Vzz_1e21_V_per_m2": 2.61, "asymmetry": 0.48}, "F2": {"Vzz_1e21_V_per_m2": 2.24, "asymmetry": 0.36}, "F3": {"Vzz_1e21_V_per_m2": 26.1, "asymmetry": 0.06}, "F4": {"Vzz_1e21_V_per_m2": 2.2, "asymmetry": 0.64}, "F5": {"Vzz_1e21_V_per_m2": 4.5, "asymmetry": 0.24}, "F6": {"Vzz_1e21_V_per_m2": 21.6, "asymmetry": 0.03}}}, "structure": {"cell": {"a": 6.443, "b": 6.508, "c": 6.607, "alpha": 102.79, "beta": 95.38, "gamma": 100.01}, "sites": [["Na", "2i", 0.1586, 0.2868, 0.6123], ["Na", "2i", 0.3135, 0.6086, 0.1233], ["Na", "2i", 0.3859, 0.8284, 0.7016], ["Hf", "1a", 0, 0, 0], ["F", "2i", 0.0383, 0.9276, 0.696], ["F", "2i", 0.0692, 0.3041, 0.9771], ["F", "2i", 0.1253, 0.5526, 0.4337], ["F", "2i", 0.3034, 0.9782, 0.0659], ["F", "2i", 0.4162, 0.5396, 0.8023], ["F", "2i", 0.4649, 0.143, 0.5878]], "relaxed_in": "r²SCAN", "starting_structure": "a calculated one from the Alexandria database"}, "ground_state": {"method": "r²SCAN", "program": "dft", "energy_above_hull_meV_per_atom": 58, "magnetic_order": "antiferromagnetic", "kind_of_order_is_decided_in_this_method": false}, "notes_on_the_results": {"notes": ["Where the asymmetry is near 1, Vzz's sign and axis say little.", "The remaining notes are on the crystal's structure and ground state.", "The crystal's relaxation began in space group R-3 with 19 atoms in the primitive cell, and didn't keep that symmetry.", "Against the structure on which the magnetic orders were first compared, the lowest one's relaxation strains the crystal by up to 5.2% and shifts atoms by up to 0.25 Å."]}, "run_times": {"this_property": ["r²SCAN single point with electric field gradients (38 atoms, 6×6×6 k-mesh, spin-polarised): 4.0 min on 16 vCPUs (Intel Xeon)."]}}